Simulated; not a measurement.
{"compound": "Ru(C5Me5)(C6H5BN)", "formula": "C16H20BNRu", "g_per_mol": 338.2, "ligands_with_charges_guessed_from_their_bond_lengths": {"C5Me5": "Cc1c(C)c(C)[c-](C)c1C, bound by 5 C", "C6H5BN": "N#CB1C=CC=C[CH-]1, bound by 1 B and 5 C"}, "crystal": "The start is a measured structure (at 200 K, Cade and Hill, 2011, doi:10.1039/c1dt10849b; COD 7016824). As it's used here, it's in P2_1/c and is made of molecules, with 4 C16H20BNRu in a primitive cell.", "method": "Plane-wave PAW DFT in VASP 6.6.1, at 520 eV, without spin–orbit coupling. rev-vdW-DF2 relaxed the crystal, with its cell and in its starting symmetry unless a mode at Γ proved clearly unstable, and the free molecule. r²SCAN-D4, r²SCAN+rVV10 and, in all but the dearest crystals, PBE0-D4 are single points on those structures. The compound is taken to stay this crystal and to evaporate whole: melting, other crystal forms, the loss of a ligand and decomposition weren't calculated, so a value doesn't show that it can be sublimed. Each molecule is in a cube that keeps it over 9 Å from its images, with a dipole correction. The crystal's k-mesh is 2×2×1 for its energies, in a primitive cell of 7.3×11.5×17.3 Å, and repeats over at least 10.5 Å for its relaxation. PBE0's exact exchange is cut off at 7 Å in both phases. No larger or smaller molecule was tried in the vapour. Its vibrations weren't calculated, so it has no vapour pressure, and the crystal's stability is untested.", "known_errors": ["In a check against measurements, rev-vdW-DF2 met our marks for enthalpies and temperatures, but missed our mark for changes between like compounds. They're mostly halides, carbonyls, cyclopentadienyls and β-diketonates, with no amide or alkoxide. Some vibrations, single points and gases' shapes were redone after its first scores.", "On 69 measured crystals the enthalpy's mean error was 13% in rev-vdW-DF2, 13% in r²SCAN-D4, 19% in r²SCAN+rVV10 and 11% in PBE0-D4, with biases of +8%, +3%, +17% and +3%. Part of that is the measurements', as two of one compound differ by 13% on average, in the 39 that have several. In rev-vdW-DF2 the change between 92 like pairs was off by 14 kJ/mol (81% of its mean size), with the right sign in 40 of the 53 changes of 10 kJ/mol or more.", "On 29, the kelvins at which a measured pressure is reached were off by 8%, 12%, 8% and 12%, in that order of methods, and the pressures by a mean 1.0, 1.6, 1.0 and 1.7 powers of ten. For the 16 metal-organics, hypothetical packings included, log10 of the calculated pressure over the measured one averaged +1.2, +1.9, +0.1 and +2.4, and 9 M(acac)3's entropies of sublimation were 12 to 20% too high, which r²SCAN+rVV10's high enthalpies offset.", "Hypothetical packings were off by 24% in 25 enthalpies and 15% in 6 temperatures, in rev-vdW-DF2. The worst temperature, ZrBr4's, was off by -44%.", "A second DFT program, our DFT code, repeated 44 early crystals' static energies on the same structures. It differed by a mean 1.5% in r²SCAN+rVV10, but was always lower in rev-vdW-DF2: by 4 to 7% for compounds with carbon, and by up to 18% for halides.", "In small crystals, 680 eV (six tested) or finer grids (five) moved the static energies by 0.6% at most. Another 3 Å on the least vacuum and the mesh's least repeat (eleven) moved them by up to 0.3%, or 2% in SbI3. A larger cell for the vibrations moved six crystals' entropies by up to 1.6%, and their lowest optical modes by up to 7%, but in 39 whose first cell had forces of over 0.04 eV/Å it moved the entropy by up to 6%, and in 17 of those a low mode by 10 to 58%. ", "For a random 30 early molecules of over 35 atoms, a longer search of the gas's shapes, from another seed, gained at most 0.6 kJ/mol (0.3% of the static energy). "], "spin": {"net_unpaired_electrons": "0", "about": "No other spin of the crystal's own molecule was calculated."}, "sublimation": [{"change": "Ru(C5Me5)(C6H5BN), crystal → Ru(C5Me5)(C6H5BN), gas", "static_energy_kJ_per_mol": {"rev-vdW-DF2": 131.6, "r²SCAN-D4": 119.1, "r²SCAN+rVV10": 136.1, "PBE0-D4": 115.5, "range": "20.6 kJ/mol, 16% of their mean size"}, "enthalpy_at_298_K_kJ_per_mol_guessed_as_2RT_less": {"rev-vdW-DF2": 126.6, "r²SCAN-D4": 114.2, "r²SCAN+rVV10": 131.1, "PBE0-D4": 110.6, "range": "20.5 kJ/mol, 17% of their mean size"}}], "parts_of_the_first_static_energy_kJ_per_mol": {"parting_the_rigid_molecules_in_rev-vdW-DF2": 138.0, "their_relaxing_in_the_gas_in_rev-vdW-DF2": -6.4, "the_D4_term_of_r²SCAN-D4": 65.5, "the_D4_term_of_PBE0-D4": 106.3}, "in_rev-vdW-DF2": {"mean_bonds_Å": {"measured": {"Ru–B": 2.294, "Ru–C": 2.204}, "relaxed_crystal": {"Ru–B": 2.302, "Ru–C": 2.209}, "gas": {"Ru–B": 2.308, "Ru–C": 2.206}}, "crystal": {"density_g_per_cm3": 1.553, "short_contacts_between_molecules_Å": {"N···H": 2.37, "C···H": 2.67, "H···H": 2.27}, "space_group": "P2_1/c", "hall_symbol": "-P 2ybc", "cell_Å_and_degrees": [7.276, 11.529, 17.28, 90.0, 93.931, 90.0], "fractional_sites": "Ru 0.9053 0.2455 0.8892; N 0.0732 0.3093 0.6440; C 0.0867 0.2793 0.7087; C 0.7558 0.4087 0.0313; C 0.6392 0.1439 0.0220; C 0.7357 0.5114 0.8586; C 0.5582 0.0766 0.8422; C 0.6094 0.3062 0.7415; C 0.0491 0.1173 0.8177; C 0.1805 0.3176 0.8593; C 0.0674 0.0835 0.8970; C 0.1942 0.2765 0.9369; C 0.1398 0.1615 0.9555; C 0.7123 0.3419 0.9581; C 0.6591 0.2215 0.9538; C 0.7038 0.3878 0.8802; C 0.6197 0.1923 0.8731; C 0.6458 0.2955 0.8275; B 0.1105 0.2375 0.7937; H 0.8148 0.3522 0.0780; H 0.6298 0.4494 0.0515; H 0.8549 0.4789 0.0227; H 0.6472 0.0519 0.0058; H 0.5039 0.1580 0.0460; H 0.7468 0.1609 0.0685; H 0.7777 0.5191 0.7989; H 0.6083 0.5631 0.8619; H 0.8428 0.5528 0.8973; H 0.5982 0.0639 0.7825; H 0.6194 0.0053 0.8777; H 0.4069 0.0690 0.8413; H 0.6339 0.2234 0.7121; H 0.6987 0.3718 0.7171; H 0.4646 0.3310 0.7267; H 0.9762 0.0561 0.7778; H 0.2110 0.4096 0.8504; H 0.0160 0.9989 0.9144; H 0.2383 0.3337 0.9853; H 0.1406 0.1373 0.0166"}, "gas": {"Ru(C5Me5)(C6H5BN)": {"search": "The learned potential OrbMol-v2 relaxed 24 shaken starts, with any groups turned, and no other isomer tried. DFT relaxed the shape that it has in the crystal's start, and the potential's lowest. They ended within 0.3 kJ/mol. One ring was then turned halfway to its next atom and it was relaxed again, which gained under 0.3 kJ/mol, if anything.", "ligand_atoms_at_bonding_distance": "Ru has 1 B and 10 C", "dipole_D": 7.98, "structure_Å": "Ru -0.223 -0.237 -0.228; N 2.807 -1.726 2.630; C 1.980 -1.881 1.821; C 2.530 1.506 0.313; C 0.319 1.388 2.596; C 1.040 1.803 -2.509; C -2.563 1.612 1.210; C -2.116 1.873 -1.953; C 1.187 -1.912 -0.741; C -0.602 -2.007 1.106; C 0.137 -1.863 -1.695; C -1.592 -1.955 0.089; C -1.231 -1.887 -1.290; C 1.051 1.507 0.092; C 0.049 1.454 1.127; C 0.374 1.635 -1.180; C -1.249 1.548 0.497; C -1.047 1.666 -0.928; B 0.878 -2.016 0.746; H 2.810 0.877 1.170; H 2.890 2.531 0.513; H 3.069 1.131 -0.569; H 0.477 2.403 3.003; H 1.216 0.792 2.816; H -0.524 0.939 3.140; H 0.403 1.442 -3.329; H 1.261 2.868 -2.703; H 1.991 1.255 -2.554; H -3.383 1.240 0.580; H -2.548 1.013 2.132; H -2.804 2.651 1.493; H -3.060 1.395 -1.655; H -1.825 1.461 -2.930; H -2.319 2.950 -2.095; H 2.203 -1.763 -1.122; H -0.957 -1.931 2.139; H 0.355 -1.727 -2.759; H -2.653 -1.887 0.346; H -2.015 -1.785 -2.044"}}}, "run_times": ["r²SCAN single point on a molecule, to choose its spin, in VASP (39 atoms): 84 s on 16 vCPUs (AMD EPYC).", "rev-vdW-DF2 relaxation of a crystal and its cell in VASP (156 atoms): 2,076 s on 16 vCPUs (AMD EPYC).", "single points on a crystal, up to r²SCAN+rVV10, in VASP (156 atoms): 1,136 s on 16 vCPUs (Intel Xeon).", "single points on a crystal, up to PBE0, in VASP (156 atoms): 2,986 s on 16 vCPUs (AMD EPYC).", "rev-vdW-DF2 single point on a molecule in its crystal's shape, in VASP (39 atoms): 89 s on 16 vCPUs (AMD EPYC).", "a search of a molecule's shapes, with the learned potential OrbMol-v2 (39 atoms): 132 s on 8 vCPUs (AMD EPYC).", "rev-vdW-DF2 relaxation of a molecule in VASP, 3 runs (39 atoms): 801 to 1,955 s each on 16 vCPUs (AMD EPYC).", "single points on a molecule, up to r²SCAN+rVV10, in VASP (39 atoms): 340 s on 16 vCPUs (AMD EPYC).", "single points on a molecule, up to PBE0, in VASP (39 atoms): 143 s on 16 vCPUs (AMD EPYC)."]}